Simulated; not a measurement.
{"formula": "BaCu3Rh4O12", "space_group": "Im-3", "property": "relaxed structure and formation energy", "method": {"name": "r²SCAN", "program": "dft", "known_error": "On oxides and halides in our tests, it missed measured formation enthalpies by 0.07 eV per atom and volumes by 1% on average. Its competing phases and elements may have used any of our builds. Put on one zero, their energies agreed within 0.13 meV per atom in nine of ten, but about one magnetic run in fifty ended in another state."}, "notes": ["A learned potential took the relaxation's first steps, and DFT finished it. No distortion of lower symmetry was looked for, except any that an order of spins or orbitals brings, so the crystal may be unstable against one.", "The hull is built from a list of measured and predicted phases of these elements, in the same method. Most of those were relaxed by a learned potential and then loosely by DFT, which in a few left the potential's cell as it was.", "In our tests the cohesive energies of 22 transition metals missed by 0.4 eV per atom on average, and a compound carries its elements' errors in proportion.", "The states at the Fermi level are averaged over about 0.1 eV.", "The formation energy is relative to bcc Ba, fcc Cu, fcc Rh and O₂ molecules.", "Our list of phases has no other structure of this formula, so none was compared.", "r²SCAN binds monovalent Cu in oxides too weakly against divalent Cu and the metal, by about 0.1 eV for each Cu atom in our test against measurement. So it makes Cu₂O unstable against CuO and Cu, though the real one is stable.", "Without a U, r²SCAN can turn an insulating oxide or halide with moments into a metal.", "r²SCAN can give a metal moments that are too large, or that the real one lacks, and can choose the wrong order."], "structure": {"cell": {"a": 7.461}, "sites": [["Ba", "2a", 0, 0, 0], ["Cu", "6b", 0, 0.5, 0.5], ["Rh", "8c", 0.25, 0.25, 0.25], ["O", "24g", 0, 0.1744, 0.3218]], "relaxed_in": "r²SCAN", "before_relaxation": {"source": "a calculated one from the Alexandria database", "space_group": "Im-3", "cell": {"a": 7.583}, "sites": [["Ba", "2a", 0, 0, 0], ["Cu", "6b", 0, 0.5, 0.5], ["Rh", "8c", 0.25, 0.25, 0.25], ["O", "24g", 0, 0.1741, 0.3187]]}}, "values": {"formation_energy_eV_per_atom": -1.095, "energy_above_hull_meV_per_atom": 40, "cohesive_energy_eV_per_atom": 4.57, "band_gap_eV": 0.0, "states_at_fermi_level_per_eV_per_atom": 0.49, "unenhanced_sommerfeld_coefficient_mJ_per_K2_per_mol_of_atoms": 1.15, "density_g_per_cm3": 7.45, "volume_Å3_per_atom": 10.38, "magnetic_order": "ferromagnetic", "kind_of_order_is_decided_in_this_method": true, "net_moment_μB_per_formula_unit": 1.0, "dimensions_of_bonding": 3, "is_polar": false, "nearest_neighbours_Å": {"Cu–O": 1.86, "Rh–O": 2.02, "Ba–O": 2.73}, "neighbours": {"Ba": "12 O at 2.73 Å [BaO₁₂ icosahedron]", "Cu": "4 O at 1.86 Å [CuO₄ square]", "Rh": "6 O at 2.02 Å [RhO₆ octahedron, angles 87 to 93°]", "O": "1 Cu at 1.86 Å, 2 Rh at 2.02 Å and 1 Ba at 2.73 Å"}, "shortest_distances_of_other_pairs_Å": {"Ba–Rh": 3.23, "Cu–Rh": 3.23, "Ba–Cu": 3.73, "Cu–Cu": 3.73, "Rh–Rh": 3.73}, "lowest_mixture_of_other_formulas": [{"formula": "Ba3Rh14O28", "space_group": "P-1", "share_of_atoms": 0.375, "formation_energy_eV_per_atom": -1.303, "structure_is_from": "the Materials Project"}, {"formula": "RhO2", "space_group": "P4_2/mnm", "share_of_atoms": 0.25, "formation_energy_eV_per_atom": -0.956, "structure_is_from": "the Materials Project"}, {"formula": "CuO", "space_group": "C2/c", "share_of_atoms": 0.2, "formation_energy_eV_per_atom": -0.771, "structure_is_from": "the Materials Project"}, {"formula": "BaCu2O4", "space_group": "Cmmm", "share_of_atoms": 0.175, "formation_energy_eV_per_atom": -1.446, "structure_is_from": "our own calculations"}], "energy_above_that_mixture_meV_per_atom": 40}, "notes_on_the_results": {"notes": ["Through its 12 O, Ba shares faces with 8 Rh, and edges with 6 Cu. Through its 4 O, Cu shares edges with 2 Ba, and corners with 8 Rh. Through its 6 O, Rh shares faces with 2 Ba, and corners with 6 Cu and 6 Rh (Rh–O–Rh 135°)."]}, "run_times": {"relaxation_and_ground_state": ["The learned potential PET-MAD, first guess at the structure, which DFT may not use (20 atoms): 12 s on 4 vCPUs (AMD EPYC).", "r²SCAN single point, 6 runs (20 atoms): from 16 s (5×5×5 k-mesh, light settings) to 35 s (8×8×8 k-mesh) on 4 vCPUs (Intel Xeon), summing to 2.6 min.", "r²SCAN single point, 5 runs (spin-polarised): from 5 s (20 atoms, 5×5×5 k-mesh, light settings) to 24 s (40 atoms, 54 k-points, light settings) on 16 vCPUs, summing to 79 s.", "r²SCAN relaxation (20 atoms, 6×6×6 k-mesh, spin-polarised, 4 steps): 7 s on 16 vCPUs (AMD EPYC).", "r²SCAN single point with band energies, 2 runs (20 atoms, 8×8×8 k-mesh, spin-polarised): 19 s (bands at 12 k-points) and 38 s (bands at 64 k-points) on 16 vCPUs (Intel Xeon).", "Together these used 49 vCPU-minutes."]}}